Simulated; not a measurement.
{"formula": "YNiSb2", "space_group": "P4/nmm", "property": "Mössbauer parameters", "of": {"nucleus": "121Sb"}, "method": {"name": "r²SCAN", "program": "dft", "known_error": "In our tests its isomer shifts missed 16 measured ones by 0.5 mm/s on average, and its quadrupole couplings missed 83 measured ones of various elements, three of them Sb's, by 10% in the median."}, "notes": ["The parameters are for atoms at rest. Velocities are for the γ ray of 37.13 keV. The coupling is eQVzz, for the ground level's tabulated quadrupole moment Q of −543 mb (Stone, IAEA, INDC(NDS)-0833, 2021). A site's number counts its element's sites in the structure's order.", "The isomer shift is against InSb, from the density at the nucleus by a straight line that is fitted to the measured shifts of 16 sites. In our tests that line put InSb itself at +0.47 mm/s, and not at zero. How well it ranks similar crystals hasn't been tested.", "Spin–orbit coupling is left out, which can move the gradients at and beside Sb. In our tests it moved some heavy elements' by next to nothing, and Bi's in Bi₂Se₃ by over half."], "values": {"sites": {"Sb1": {"isomer_shift_mm_per_s": -1.26, "quadrupole_coupling_mm_per_s": 14.63, "Vzz_1e21_V_per_m2": -33.4, "asymmetry": 0, "Vzz_axis": "along c"}, "Sb2": {"isomer_shift_mm_per_s": 1.63, "quadrupole_coupling_mm_per_s": -2.12, "Vzz_1e21_V_per_m2": 4.84, "asymmetry": 0, "Vzz_axis": "along c"}}, "mean_isomer_shift_mm_per_s": 0.19}, "structure": {"origin_choice": 2, "cell": {"a": 4.339, "c": 9.461}, "sites": [["Y", "2c", 0.25, 0.25, 0.2395], ["Ni", "2a", 0.75, 0.25, 0], ["Sb", "2b", 0.75, 0.25, 0.5], ["Sb", "2c", 0.25, 0.25, 0.8631]], "relaxed_in": "r²SCAN", "starting_structure": "a calculated one from the Alexandria database"}, "ground_state": {"method": "r²SCAN", "program": "dft", "energy_above_hull_meV_per_atom": 73, "magnetic_order": "none"}, "notes_on_the_results": {"notes": ["By Löwdin's projections, Sb1's valence shell holds 1.68 s and 3.43 p electrons, of which the p orbital along the axis of Vzz holds 1.39 electrons, and the two across it 1.02 each on average; Sb2's valence shell holds 1.56 s and 3.78 p electrons, of which the p orbital along the axis of Vzz holds 1.24 electrons, and the two across it 1.27 each on average. These counts move charge from anions to cations, so they compare only between sites with like neighbours, and to about 0.03 electron. In our tests such counts followed large changes of a gradient, but not always those of about 10%. In a few test crystals an s electron was worth about −19 mm/s of shift, and a p electron +1."]}, "run_times": {"this_property": ["r²SCAN single point with electric field gradients (8 atoms, 2,250 k-points): 15 s on 16 vCPUs (AMD EPYC).", "r²SCAN single point with electric field gradients (8 atoms, 1,152 k-points): 38 s on 4 vCPUs (Intel Xeon).", "r²SCAN single point (8 atoms, 486 k-points): 27 s on 4 vCPUs (Intel Xeon).", "Together these used 8.3 vCPU-minutes."]}}